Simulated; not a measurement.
{"formula": "Sr2Bi2O7", "space_group": "Imma", "property": "point defect", "of": {"defect": "Bi on Sr's site", "site": ["Sr", "4a", 0, 0, 0]}, "method": {"name": "r²SCAN supercell at one k-point, searched from several starting structures in PBEsol, corrected for its size, and set against HSE06's band edges", "program": "VASP 6.6.1, with our DFT code for the band edges and the permittivity, and pydefect 0.10.1 for the correction"}, "notes": ["Only the nearest neighbours are listed, so longer bonds may be left out."], "caution": "Some of these results are doubtful; see the notes after them.", "structure": {"cell": {"a": 7.814, "b": 10.811, "c": 7.892}, "sites": [["Sr", "4a", 0, 0, 0], ["Sr", "4c", 0.25, 0.25, 0.25], ["Bi", "4b", 0, 0, 0.5], ["Bi", "4d", 0.25, 0.25, 0.75], ["O", "4e", 0, 0.25, 0.8526], ["O", "8h", 0, 0.0949, 0.2747], ["O", "16j", 0.2115, 0.1185, 0.5599]], "relaxed_in": "r²SCAN", "starting_structure": "a guess, made by putting other elements into another crystal's structure, and relaxing or resizing it with learned potentials"}, "values": {"host_band_gap_eV": 1.67, "stable_charges": null, "transition_levels": [{"charges": "+2/+1", "above_valence_band_eV": null, "below_conduction_band_eV": null}, {"charges": "+1/0", "above_valence_band_eV": 1.66, "below_conduction_band_eV": 0.01, "kind": "shallow donor"}], "formation_energy_with_fermi_level_at_valence_band_top_eV": {"+2": null, "+1": -1.56, "0": 0.1}, "formation_energy_with_fermi_level_in_mid_gap_eV": null, "growth_for_these_energies": {"chemical_potentials_from_elements_at_0_K_eV": {"Bi": -2.34, "Sr": -5.63}, "in_equilibrium_with": ["solid SrBi₂O₄ from the Materials Project", "solid SrBiO₃ from the Materials Project"]}, "opposite_growth": {"chemical_potentials_from_elements_at_0_K_eV": {"Bi": -2.4, "Sr": -5.56}, "in_equilibrium_with": ["solid Sr₄Bi₂O₉ (structure by analogy)", "solid SrBiO₃ from the Materials Project"], "adds_to_formation_energy_eV": 0.13}, "unpaired_electrons": {"+2": 1, "+1": 0}}, "ground_state": {"method": "r²SCAN", "program": "our DFT code", "energy_above_hull_meV_per_atom": 0, "magnetic_order": "none"}, "notes_on_the_results": {"notes": ["Charges from +3 to +1 were calculated, in a supercell of 88 atoms whose images lie 11.1 Å apart. There, at one mean-value k-point, away from Γ, VASP relaxed 13 defect structures with PBEsol, and then, with r²SCAN, the best at each charge that the defect held. A relaxation stops, often at its first step in the second functional, once it is predicted to gain under 4 meV more in the first or 8 meV in the second, and that gain is counted. One that runs out of steps may have up to 50 meV left. The size correction (after Kumagai and Oba) uses a static permittivity of 15 to 24 by axis. Of two sites it is on the one that is lowest at a charge of +3, by 0.46 eV in PBEsol. Its other charges were started only there, and on another site its levels may differ.", "Aligned by the mean electrostatic potential, HSE06's valence-band top lies 0.79 eV below r²SCAN's, and its conduction-band bottom 0.14 eV above r²SCAN's, whose gap is 0.74 eV with the supercell's settings. These values leave out spin–orbit coupling, which widens the ground state's gap by 0.04 eV. Unless it is said below, a deep level stays put while those edges move, so its depth changes by that edge's shift.", "The level (+1/0) is shallow: no supercell had that charge, and a hydrogen-like model with a calculated band mass of 0.3 free-electron masses binds it by roughly 0.013 eV. It isn't clear whether one of its orbitals shifts with a band edge from r²SCAN to HSE06, which leaves its level (+2/+1) unsettled.", "At a charge of +2, with one unpaired electron and 49% of the atoms' spin on two O, it has 7 O at 2.18 to 2.53 Å, where Sr had 6 O at 2.40 to 2.64 Å, and lies 0.3 Å off the site. At a charge of +1, it has 7 O at 2.24 to 2.59 Å, where Sr had 6 O at 2.40 to 2.64 Å.", "By these energies the crystal can't form from O₂ at 1000 K and 1 bar (−1.10 eV for O), so the growth that needs the least of that gas is taken, whether or not it is the best.", "At a charge of +1 the defect can capture a hole from the valence-band top, which frees 0.87 eV. Its luminescence isn't settled, since its level (+2/+1) turns on whether one of its orbitals moves with a band edge, which is in doubt, so these numbers are only for information. The atoms then move, and give 0.38 eV to phonons, so the emission peaks at 0.48 eV. Of that relaxation, 0.21 eV is the correction for the cell's size, mostly for the ions' polarisation beyond it. The motion and its forces are only those within the cell. By the forces that set off that motion, the phonons' mean energy is 45 meV, and so the Huang–Rhys factor is 8.5. That makes the band 0.31 eV wide at half its height in the cold, and 0.37 eV at 300 K. The two states' parabolas cross 0.15 eV up, which is the classical barrier to capture without light. Any error in HSE06's gap passes into these energies.", "No run was made at a charge of 0, so a deeper state there isn't ruled out. No run was made at a negative charge, since the search stops where PBEsol shows no level of the defect's own for more electrons, so such a state isn't ruled out.", "This method gives each carrier all of its band edge's move from r²SCAN to HSE06, or none of it, though a carrier may really take a part. Carriers that several atoms near the defect share are given none, which may leave the calculated state too low at a charge of +2. Carriers in a wide orbital are given all of it, which raises the calculated state by 1.6 eV at a charge of +3, and may be too much. So the energy at a charge of +3 or +2 turns on that, and isn't settled. That leaves the list of stable charges and the level (+2/+1) unsettled.", "These numbers aren't settled, and are only for information. The charges that came out stable are +2, +1 and 0. With the Fermi level at the valence-band top, the formation energy came out at −1.47 eV at a charge of +3 and −2.42 eV at +2. Counted from the valence-band top, the runs put the level (+2/+1) at 0.87 eV. In mid-gap the formation energy came out at −0.76 eV.", "With the Fermi level less than 1.56 eV above the valence-band top its energy is below zero, so it would form until it had pushed the Fermi level back.", "The remaining notes are on the crystal's structure and ground state.", "At its size, the gap in r²SCAN is typically 20 to 40% too narrow, by our tests, and can be under half the real one."], "on_the_method": {"known_error": "This sort of defect wasn't checked systematically, but donors' levels deeper than 0.1 eV were 0.4 eV from measured ones on average, and anion vacancies' 0.6 eV; formation energies were 0.5 eV off for Schottky and Frenkel pairs, nearly all in halides, and a like calculation of neutral oxygen vacancies was 0.8 eV off."}}, "run_times": {"this_property": ["Our DFT code, r²SCAN single point (22 atoms, 3×3×3 k-mesh): 12 s on 4 vCPUs (AMD EPYC).", "Our DFT code, HSE06 single point with band energies (22 atoms, 48 k-points, bands at 3 k-points): 16 min on 16 vCPUs (AMD EPYC).", "Our DFT code, r²SCAN single point with band energies (22 atoms, 4×4×4 k-mesh, bands at 4 k-points): 23 s on 4 vCPUs (AMD EPYC).", "Our DFT code, r²SCAN DFPT Γ-point phonons, permittivity and Born charges with their ground state (22 atoms, 4×4×4 k-mesh, further k-points of its own for the field's response): 2.1 min on 16 vCPUs (AMD EPYC).", "pydefect, finite-size charge corrections, 20 runs: 2 to 4 s each on 4 vCPUs (AMD EPYC), summing to 69 s.", "Its runs, timed or not, include those on the perfect crystal, and any on an element, but not those behind its hull of competing phases."]}}